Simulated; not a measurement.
{"formula": "C11H15ClN2O2", "space_group": "P2_1/m", "property": "Bader charges", "method": {"name": "r²SCAN+rVV10, with Bader's analysis of the density", "program": "our DFT code", "known_error": "In our tests on over 100 crystals, our DFT code's and VASP's mean charges of an element differed by 0.01 e in the median, and by about 0.3 e at most, in perchlorates, where our DFT code's match a calculation with all the electrons."}, "notes": ["Sites are numbered by element in the order of the structure's list, and are given only where an element's atoms differ by 0.05 e or more.", "A Bader charge is not an oxidation state: in a salt it's usually smaller, and in an alloy it also counts how the atoms share the space.", "Our own script averages the atoms' charges, and gives any maximum of the density on a bond between two like atoms of a non-metal or metalloid to those atoms."], "caution": "The crystal's structure or ground state is in some doubt; see the notes after the results.", "values": {"mean_charges_e": {"C": 0.12, "H": 0.07, "O": -0.53, "N": -0.51, "Cl": -0.26}, "charges_of_unlike_sites_e": {"C1": 0.32, "C2": 0.57, "C3": 0.41, "C4": -0.02, "C5": -0.02, "C6": 0.06, "C7": 0.03, "C8": 0.05, "C9": 0.0, "C10": -0.03, "H1": 0.49, "H2": 0.02, "H3": 0.02, "H4": 0.12, "H5": 0.06, "H6": 0.01, "H7": 0.04, "H8": 0.01, "H9": 0.07, "H10": 0.02, "N1": 0.26, "N2": -1.28}, "mean_basin_volumes_Å3": {"C": 8.9, "H": 6.1, "O": 16.2, "N": 9.6, "Cl": 28.8}}, "structure": {"cell": {"a": 9.146, "b": 6.487, "c": 9.386, "beta": 102.15}, "sites": [["C", "2e", 0.0553, 0.25, 0.4802], ["C", "2e", 0.0744, 0.25, 0.6359], ["C", "2e", 0.2521, 0.25, 0.885], ["C", "2e", 0.423, 0.25, 0.9203], ["C", "2e", 0.6633, 0.25, 0.6645], ["C", "2e", 0.7877, 0.25, 0.4482], ["C", "2e", 0.7992, 0.25, 0.6005], ["C", "2e", 0.9127, 0.25, 0.3898], ["C", "2e", 0.9404, 0.25, 0.6889], ["C", "4f", 0.1984, 0.0538, 0.9494], ["H", "2e", 0.2952, 0.25, 0.6701], ["H", "2e", 0.4642, 0.25, 0.0381], ["H", "2e", 0.6943, 0.25, 0.7831], ["H", "2e", 0.9049, 0.25, 0.2735], ["H", "2e", 0.9473, 0.25, 0.805], ["H", "4f", 0.0783, 0.0287, 0.9153], ["H", "4f", 0.226, 0.0639, 0.0682], ["H", "4f", 0.2555, 0.5795, 0.9155], ["H", "4f", 0.4059, 0.6146, 0.3719], ["H", "4f", 0.466, 0.1131, 0.8753], ["O", "2e", 0.1529, 0.25, 0.2737], ["O", "2e", 0.308, 0.25, 0.4826], ["N", "2e", 0.1776, 0.25, 0.4084], ["N", "2e", 0.2105, 0.25, 0.7245], ["Cl", "2e", 0.6117, 0.25, 0.3339]], "relaxed_in": "r²SCAN+rVV10", "starting_structure": "a measured one from the Crystallography Open Database"}, "ground_state": {"method": "r²SCAN+rVV10", "program": "our DFT code", "energy_above_hull_meV_per_atom": 282, "magnetic_order": "none"}, "notes_on_the_results": {"notes": ["The remaining notes are on the crystal's structure and ground state.", "Its volume ends 8% smaller than in the measured structure from which it began. The calculation leaves out thermal and zero-point expansion.", "In our tests on crystals of molecules, so narrow a gap in r²SCAN+rVV10 was typically 25 to 40% narrower than HSE06's, which may itself be too narrow."]}, "run_times": {"this_property": ["Our DFT code, r²SCAN+rVV10 single point with Bader charges (62 atoms, 72 k-points): 31 s on 16 vCPUs (AMD EPYC)."]}}